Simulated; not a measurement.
{"material": "amorphous Al₃₈Si₃₁B₁₆Mg₁₅ oxynitride with 30% N", "nominal_atomic_percent": {"Al": 16.01, "B": 6.74, "Mg": 6.32, "N": 17.36, "O": 40.51, "Si": 13.06}, "how_its_cells_were_made": "The learned potential PET-MAD-S 1.6 cooled 6 melts of about 100 atoms (starting temperature 4000 to 4300 K) at 110 to 120 K/ps, with its pressure corrected to DFT's, to 45% of their starting temperature, and then to 300 K in a few ps. VASP, in r²SCAN+rVV10 without spin, then relaxed each glass's atoms and volume at 0 K. Springs kept the hot anions from pairing. So fast a quench leaves more disorder than a real glass has, and the composition may really crystallise or unmix.", "cell": "Number 4 of 6. One cell's values scatter about the glass's.", "atoms_in_the_cell": {"Al": 16, "B": 7, "Mg": 6, "N": 17, "O": 41, "Si": 13}, "structure": {"method": "A learned potential's quench, last relaxed in r²SCAN+rVV10 by our DFT code.", "cubic_cell_side_angstrom": 10.593, "positions_angstrom": {"Al": [[4.52, 9.62, 0.19], [6.71, 4.79, 5.83], [1.72, 3.08, 10.42], [4.41, 9.42, 5.79], [9.8, 6.18, 3.71], [4.02, 3.18, 3.63], [4.05, 0.38, 3.19], [4.67, 4.31, 0.79], [8.72, 2.39, 2.22], [4.38, 0.22, 8.42], [4.5, 7.85, 2.21], [6.01, 6.5, 0.01], [6.15, 2.68, 7.63], [1.6, 2.72, 2.55], [8.36, 8.59, 9.71], [7.17, 10.51, 7.33]], "B": [[3.31, 2.68, 8.32], [6.58, 8.64, 3.58], [1.86, 10.01, 4.28], [6.06, 2.1, 2.31], [0.0, 1.18, 0.38], [3.3, 6.86, 6.4], [2.36, 9.34, 1.94]], "Mg": [[1.62, 0.09, 9.01], [3.35, 7.56, 9.32], [7.38, 0.96, 10.19], [8.26, 5.8, 8.61], [1.02, 4.94, 8.15], [9.51, 9.42, 4.87]], "N": [[3.09, 8.24, 6.27], [0.9, 9.8, 5.27], [9.75, 4.96, 5.13], [10.09, 7.92, 9.98], [3.09, 4.12, 7.85], [6.18, 7.56, 2.8], [0.92, 2.06, 1.05], [10.09, 6.36, 7.65], [5.73, 1.17, 3.38], [7.76, 0.47, 5.59], [2.84, 5.79, 5.52], [4.92, 5.26, 9.82], [3.82, 9.62, 1.92], [5.75, 9.3, 4.56], [7.75, 9.54, 3.32], [0.31, 10.47, 10.52], [4.52, 2.04, 8.13]], "O": [[8.27, 4.07, 9.36], [9.22, 3.78, 1.3], [2.69, 0.02, 7.28], [9.3, 0.74, 2.19], [5.74, 4.48, 7.36], [9.38, 7.45, 5.04], [3.41, 6.82, 2.99], [5.4, 10.08, 7.14], [7.2, 1.43, 8.24], [6.0, 5.44, 1.49], [1.32, 3.64, 6.14], [6.24, 5.15, 4.2], [5.15, 3.18, 2.2], [3.24, 10.28, 4.61], [0.85, 8.9, 7.85], [3.05, 1.82, 3.06], [0.9, 6.3, 3.36], [8.14, 2.58, 3.85], [3.02, 3.83, 0.67], [7.93, 9.74, 0.46], [7.36, 7.11, 9.77], [4.01, 3.29, 5.35], [5.52, 0.15, 9.98], [7.09, 3.06, 6.1], [8.37, 6.01, 2.76], [0.33, 3.99, 9.72], [9.89, 8.78, 1.91], [7.06, 2.01, 1.4], [4.78, 7.8, 0.34], [1.8, 8.5, 1.01], [9.42, 1.81, 10.3], [7.74, 5.96, 6.62], [3.37, 9.57, 9.45], [1.6, 9.9, 2.92], [1.72, 6.66, 8.94], [9.69, 2.38, 6.01], [0.36, 2.91, 3.74], [2.65, 4.31, 3.29], [4.12, 6.55, 7.56], [2.26, 2.1, 9.04], [8.08, 9.35, 8.18]], "Si": [[10.57, 3.5, 5.18], [1.84, 9.37, 6.61], [2.87, 4.15, 6.11], [2.38, 5.89, 3.77], [9.32, 6.23, 6.16], [6.77, 0.07, 4.24], [8.68, 9.87, 1.92], [4.48, 5.08, 8.24], [0.35, 7.49, 8.6], [6.79, 5.99, 2.89], [8.23, 2.11, 5.37], [9.43, 3.5, 10.31], [0.24, 8.92, 0.54]]}}, "density": {"method": "The volume that VASP's r²SCAN+rVV10 gave after the learned potential's quench.", "known_error": "It was 4% from the measured density (root mean square) in 45 oxide glasses and dense films.", "g_per_cm3": 2.67}, "thermal_conductivity": {"method": "Calculated by the harmonic theory of Allen and Feldman, in r²SCAN+rVV10 without spin, by our plane-wave PAW DFT code. That relaxed the cell's atoms again at its volume, to 0.003 eV/Å, and found its force constants by perturbation theory, at 500 eV and Γ. They were interpolated to 4×4×4 wavevectors, with the long-ranged forces of the Born charges. A mode's diffusivity sums its couplings to the others by the heat flux, and we gave that sum's delta function a Gaussian's standard deviation of 1.6 meV, which is four spacings of the lower half of the modes. The modes have Bose–Einstein statistics, and the structure is frozen at every temperature. Anharmonicity, the long free paths of sound waves, any electrons' heat and a film's interfaces are left out.", "known_error": "It usually reads low, and it failed its check on films. For about 55 bulk oxide glasses at room temperature, it gave a median 0.8 of the measured value, and 0.65 to 1.1 for eight in ten. About a quarter of those were measured as diffusivities, which we multiplied by our own heat capacities. For 19 oxide and nitride films the median was 0.8 too, but that range was 0.5 to 1.6, and it predicted the changes between one laboratory's films no better than assuming none. In–Zn and In–Ga–Zn oxides read 0.45 to 0.75, and no oxide of Hf or Zr could be checked. Other temperatures are nearly unchecked, and the cold values can be much lower still, as Si₃N₄'s was at 100 K.", "at_300_k_w_per_m_k": 1.13, "along_x_y_and_z_at_300_k_w_per_m_k": [1.14, 0.998, 1.24], "by_temperature_w_per_m_k": {"100 K": 0.491, "150 K": 0.732, "200 K": 0.907, "250 K": 1.03, "300 K": 1.13, "400 K": 1.25, "500 K": 1.32, "600 K": 1.37}}, "dielectric_response": {"method": "Perturbation theory in r²SCAN+rVV10 by our DFT code, on a shifted 2×2×2 mesh, with the ions' part from the harmonic modes at Γ. One soft mode can dominate that part in a cell.", "known_error": "These weren't themselves checked against measurements. In 356 oxide cells both constants were a median 2% above those of a method in VASP, whose static constant erred by about 25% against measured oxides. That one was 1.6 to 1.8 times too high for five of nine films with much La or Zr, and only 0.4 to 0.6 of the four highest measured constants, those of Nb₂O₅, SrTa₂O₆, LaLuO₃ and a bismuth borate.", "electronic_dielectric_constant": 2.87, "static_dielectric_constant": 7.71, "mean_born_charges_e": {"Al": 2.7, "B": 2.06, "Mg": 2.08, "N": -2.12, "O": -1.81, "Si": 3.1}}, "run_times": ["r²SCAN+rVV10 relaxation, perturbation theory with a field and Allen–Feldman sums in our DFT code (100 atoms): 341 s on 16 vCPUs (AMD EPYC)."]}